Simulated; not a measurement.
{"material": "amorphous SiO₂/largely crystalline HfO₂ with an oxide layer of P, at 3.6×10¹⁴ cations/cm²", "family": "thinner and thicker dipole layers between amorphous silica and largely crystalline hafnia", "design": {"dopant": "P", "codopant": null, "share": 50, "cations": 4}, "added_cations_1e14_per_cm2": {"P": 3.63}, "method": "Learned potentials made this structure. NEP89 quenched the two films, and PET-MAD relaxed them, and then, with every mass set to 25 u, melted the middle of the stack at 5000 K, held it at 3200 K for 4.5 ps, cooled it to 1400 K in 9 ps and then to 100 K, and relaxed it. r²SCAN at 500 eV (PAW, Γ point, dipole correction) then relaxed it for up to 12 steps, towards 0.12 eV/Å. Atoms tagged 0 stayed where the potentials put them, and those tagged 2 moved as one body. The undoped stacks' and crystalline oxides' values were calculated beforehand in the DFT code, with the same PAW files. A threshold shift is the vacuum step of a blank, which is the same stack with a layer of HfO₂, less this stack's. In trials with P alone, at eight cations a cell, no chain of bonds joined the silica to the hafnia in 3 of 16 cells. The shift of such a cell is that of two separate faces with the oxide between them, and not of a bonded gate stack. The blank's layer has as many cations as this one. What HSE06 adds to the blank is taken from a blank with eight. No cell was tested for whether bonds still join the silica to the hafnia.", "check_against_measurements": "At this dose the method failed its check. With La, Al and Y, mean shifts from the blank were 0.165 V off, where predicting no shift gives 0.166, though the three came out in the measured order. From the stack with no layer, which wasn't the check's zero, they were 0.05 V off. The measured values were interpolated or scaled from other doses, and the other elements and quantities are unchecked at this one. No measured shift was compared for P.", "limits": "There is no silicon channel, gate metal or fixed charge, and the layer was put at the interface by hand. The potentials have no explicit long-range electrostatics. PET-MAD's energies favour large dipoles more than r²SCAN's do, so it probably exaggerates differences between layers. The slab's free faces can set its gap. The melt's height is fixed by an assumed volume for each oxide, which the added thickness mostly repeats.", "note": "This is one small glass. Its step scatters from glass to glass by 0.6 to 1.2 V, depending on the layer, so only the mean of many is a prediction. A state's shares are as the DFT code divides it among the atoms, and another division would give other shares.", "zero_of_the_shifts": "The blank only adds HfO₂ to HfO₂, which should shift nothing, yet its vacuum step lies 0.21 ± 0.05 V from that of the stack with no layer, for an unknown cause. So the zero of these shifts is unsure by about that much, and those from the blank were mostly more negative than the measured ones.", "threshold_shift_of_all_cells_V": {"mean": -0.43, "standard_error": 0.091, "cells": 123, "mean_from_the_stack_with_no_layer": -0.207}, "r2SCAN": {"vacuum_step_hafnia_less_silica_eV": -1.207, "slab_gap_eV": 4.092, "highest_filled_state_shares": {"O": 0.94, "Si": 0.0, "Hf": 0.06, "P": 0.0}, "lowest_empty_state_shares": {"O": 0.4, "Si": 0.0, "Hf": 0.59, "P": 0.0}, "threshold_shift_V": -0.499, "largest_force_left_eV_per_angstrom": 0.089, "dopants": {"P": {"effective_coordination_number": 3.89, "oxygen_bond_angstrom": 1.541, "share_of_its_oxygens_on_Si": 0.06, "share_of_its_oxygens_on_Hf": 0.81}}, "Si_O_Si_bridges": 47, "oxygens_on_one_Si": 3, "O_O_bonds": 0}, "structure_from_the_learned_potentials": {"cell_angstrom": [10.5, 10.5, 29.0], "elements": "O O O O O Si Si O Si Si Si Si O O O O O O Si O O O Si O Si Si O Si Si O O O O O O Si O O O O Si O O O O Si Si Si O O O Si Si Si O O O O O O O Si O O O Si O O Si Si O O Hf Hf O Hf Hf O Hf O O O O O Hf O O O O Hf O O Hf Hf Hf Hf Hf O Hf O O Hf Hf O O O O O O O O Hf O O Hf O Hf O O O O O Hf O O Hf O O O O O Hf O O O O Hf O Hf O O O Hf O O P P P O O O P O O O O O O", "tags": "11100010101011010011110001001100010111001110101101010011110111000111000021212112221112111112212111112221211122222222222121111112212221112112122211111111111111", "positions_angstrom": [[7.42, 0.693, 10.204], [1.346, 7.764, 10.141], [9.81, 8.576, 12.953], [3.056, 2.138, 5.62], [9.836, 2.84, 7.912], [6.588, 8.017, 8.869], [9.591, 6.98, 12.68], [6.633, 6.939, 7.665], [2.822, 8.224, 9.685], [5.746, 5.693, 7.177], [5.639, 3.547, 11.605], [9.728, 3.36, 6.358], [9.45, 9.624, 10.672], [0.255, 6.96, 17.437], [7.892, 8.933, 8.714], [5.425, 0.214, 11.856], [4.562, 0.267, 6.787], [6.863, 2.815, 7.852], [6.6, 6.531, 11.781], [1.644, 2.837, 12.045], [1.173, 7.97, 15.308], [6.576, 7.346, 10.361], [1.737, 2.535, 6.453], [1.404, 1.349, 7.529], [3.181, 6.99, 7.032], [0.879, 6.207, 10.331], [0.522, 5.616, 8.861], [4.098, 9.515, 7.653], [9.516, 10.003, 12.244], [3.995, 9.209, 13.398], [2.936, 9.624, 8.805], [5.341, 8.984, 8.542], [10.031, 4.957, 6.483], [2.762, 0.525, 11.638], [1.696, 6.51, 6.631], [1.333, 1.347, 11.5], [3.675, 8.196, 11.064], [2.628, 7.127, 13.384], [3.284, 7.019, 8.667], [5.412, 4.876, 8.538], [4.012, 0.237, 12.647], [0.705, 1.534, 10.005], [6.427, 4.944, 11.514], [1.871, 3.975, 7.222], [4.131, 3.81, 12.186], [6.883, 3.196, 6.258], [1.578, 6.363, 14.414], [2.522, 4.18, 12.212], [3.531, 8.483, 6.531], [2.324, 4.74, 13.734], [0.426, 2.668, 5.497], [3.884, 7.759, 12.612], [5.512, 3.273, 8.652], [0.095, 1.511, 8.485], [10.063, 6.348, 11.251], [7.967, 6.746, 12.645], [2.019, 5.279, 11.1], [0.054, 6.227, 13.784], [6.562, 4.777, 6.128], [6.628, 2.434, 12.27], [8.073, 0.173, 12.646], [8.512, 10.189, 9.495], [9.449, 0.382, 8.387], [4.343, 6.039, 6.452], [8.344, 2.953, 5.65], [6.905, 0.899, 11.761], [5.391, 2.852, 10.167], [5.295, 6.981, 12.666], [0.892, 5.282, 7.323], [4.426, 1.811, 6.41], [4.299, 2.592, 7.833], [5.72, 2.302, 5.562], [7.299, 1.907, 23.073], [0.384, 2.949, 19.318], [2.046, 0.763, 23.492], [0.123, 8.042, 19.435], [3.798, 1.914, 23.072], [6.383, 6.531, 17.377], [9.295, 0.142, 17.689], [2.043, 6.017, 23.5], [0.295, 3.167, 21.494], [9.046, 8.457, 23.441], [1.994, 7.05, 19.41], [5.582, 0.619, 16.14], [3.856, 3.073, 19.353], [5.55, 0.763, 23.495], [10.296, 0.879, 15.532], [3.892, 6.836, 17.658], [3.353, 4.113, 17.558], [7.313, 2.917, 19.405], [2.085, 1.857, 19.682], [0.293, 5.692, 21.685], [3.793, 7.167, 23.07], [4.087, 9.967, 15.507], [9.046, 9.824, 21.963], [3.907, 8.104, 19.417], [7.136, 6.211, 19.356], [5.783, 4.392, 19.685], [1.905, 5.562, 18.016], [8.88, 7.16, 19.481], [9.043, 6.015, 23.503], [0.295, 1.91, 23.073], [5.547, 9.828, 21.967], [5.624, 1.818, 19.822], [5.545, 6.019, 23.499], [2.202, 9.549, 19.877], [7.44, 10.402, 17.914], [2.178, 4.382, 19.833], [7.298, 0.442, 21.675], [5.545, 3.205, 23.447], [9.046, 3.202, 23.455], [2.045, 9.831, 21.964], [2.042, 8.458, 23.436], [0.295, 8.418, 21.483], [7.296, 7.164, 23.072], [0.295, 0.445, 21.677], [9.045, 4.574, 21.98], [7.305, 3.165, 21.494], [5.542, 8.459, 23.442], [3.932, 9.563, 17.693], [3.796, 8.419, 21.484], [0.392, 4.307, 17.977], [3.404, 4.058, 15.55], [9.436, 8.86, 16.386], [1.76, 2.68, 15.495], [5.582, 0.385, 18.378], [4.752, 5.642, 15.629], [7.3, 8.414, 21.485], [3.795, 5.691, 21.687], [5.103, 2.977, 15.461], [3.799, 0.445, 21.679], [5.546, 4.579, 21.977], [2.047, 3.204, 23.447], [3.879, 1.559, 18.005], [8.56, 4.491, 19.768], [9.098, 1.946, 18.93], [0.294, 7.166, 23.069], [5.486, 7.034, 19.907], [2.337, 0.292, 18.36], [9.044, 0.758, 23.493], [9.702, 9.829, 19.458], [7.298, 5.691, 21.686], [2.043, 4.578, 21.976], [3.797, 3.167, 21.49], [6.493, 2.469, 17.485], [1.107, 1.418, 15.996], [0.309, 8.227, 16.544], [5.059, 6.776, 16.609], [0.246, 0.561, 12.42], [0.793, 1.523, 17.587], [2.014, 5.671, 15.856], [6.27, 2.107, 15.964], [2.257, 0.316, 16.064], [0.952, 9.228, 17.606], [7.507, 2.026, 15.194], [5.033, 8.11, 15.807], [3.948, 0.97, 14.059], [5.276, 9.635, 19.855]]}, "structure_after_r2SCAN": {"cell_angstrom": [10.5, 10.5, 29.0], "elements": "O O O O O Si Si O Si Si Si Si O O O O O O Si O O O Si O Si Si O Si Si O O O O O O Si O O O O Si O O O O Si Si Si O O O Si Si Si O O O O O O O Si O O O Si O O Si Si O O Hf Hf O Hf Hf O Hf O O O O O Hf O O O O Hf O O Hf Hf Hf Hf Hf O Hf O O Hf Hf O O O O O O O O Hf O O Hf O Hf O O O O O Hf O O Hf O O O O O Hf O O O O Hf O Hf O O O Hf O O P P P O O O P O O O O O O", "tags": "11100010101011010011110001001100010111001110101101010011110111000111000021212112221112111112212111112221211122222222222121111112212221112112122211111111111111", "positions_angstrom": [[7.409, 0.734, 10.168], [1.314, 7.802, 10.105], [9.721, 8.631, 12.934], [3.056, 2.138, 5.62], [9.836, 2.84, 7.912], [6.588, 8.017, 8.869], [9.503, 7.046, 12.626], [6.633, 6.939, 7.665], [2.799, 8.23, 9.662], [5.746, 5.693, 7.177], [5.585, 3.582, 11.593], [9.728, 3.36, 6.358], [9.429, 9.669, 10.668], [0.081, 7.209, 17.258], [7.892, 8.933, 8.714], [5.404, 0.268, 11.777], [4.562, 0.267, 6.787], [6.863, 2.815, 7.852], [6.523, 6.57, 11.781], [1.588, 2.892, 12.044], [1.044, 8.168, 15.139], [6.54, 7.371, 10.361], [1.737, 2.535, 6.453], [1.404, 1.349, 7.529], [3.181, 6.99, 7.032], [0.826, 6.258, 10.311], [0.522, 5.616, 8.861], [4.098, 9.515, 7.653], [9.482, 10.066, 12.233], [3.93, 9.333, 13.302], [2.936, 9.624, 8.805], [5.341, 8.984, 8.542], [10.031, 4.957, 6.483], [2.73, 0.597, 11.504], [1.696, 6.51, 6.631], [1.296, 1.406, 11.48], [3.668, 8.237, 11.015], [2.527, 7.283, 13.289], [3.284, 7.019, 8.667], [5.412, 4.876, 8.538], [3.97, 0.33, 12.519], [0.656, 1.595, 10.002], [6.347, 4.99, 11.498], [1.871, 3.975, 7.222], [4.062, 3.849, 12.124], [6.883, 3.196, 6.258], [1.467, 6.554, 14.319], [2.463, 4.242, 12.167], [3.531, 8.483, 6.531], [2.282, 4.898, 13.64], [0.426, 2.668, 5.497], [3.838, 7.856, 12.573], [5.512, 3.273, 8.652], [0.095, 1.511, 8.485], [9.987, 6.429, 11.194], [7.891, 6.787, 12.629], [1.963, 5.327, 11.054], [-0.038, 6.298, 13.72], [6.562, 4.777, 6.128], [6.59, 2.482, 12.256], [8.042, 0.248, 12.617], [8.494, 10.206, 9.483], [9.449, 0.382, 8.387], [4.343, 6.039, 6.452], [8.344, 2.953, 5.65], [6.882, 0.961, 11.717], [5.368, 2.858, 10.162], [5.232, 7.052, 12.666], [0.892, 5.282, 7.323], [4.426, 1.811, 6.41], [4.299, 2.592, 7.833], [5.72, 2.302, 5.562], [7.108, 2.207, 22.877], [0.203, 3.22, 19.126], [1.855, 1.063, 23.296], [-0.016, 8.349, 19.236], [3.607, 2.214, 22.876], [6.26, 6.808, 17.225], [9.107, 0.451, 17.441], [1.852, 6.317, 23.304], [0.105, 3.467, 21.298], [8.855, 8.757, 23.246], [1.83, 7.321, 19.234], [5.427, 0.855, 15.984], [3.687, 3.336, 19.176], [5.36, 1.063, 23.3], [10.162, 1.157, 15.296], [3.758, 7.091, 17.491], [3.217, 4.369, 17.416], [7.126, 3.225, 19.206], [1.896, 2.127, 19.484], [0.103, 5.992, 21.489], [3.603, 7.467, 22.874], [3.944, 10.176, 15.376], [8.856, 10.124, 21.767], [3.739, 8.37, 19.236], [6.988, 6.527, 19.207], [5.592, 4.678, 19.502], [1.743, 5.818, 17.862], [8.728, 7.482, 19.313], [8.853, 6.315, 23.307], [0.104, 2.21, 22.877], [5.356, 10.128, 21.771], [5.472, 2.095, 19.641], [5.355, 6.319, 23.303], [2.003, 9.823, 19.684], [7.272, 10.662, 17.725], [1.993, 4.652, 19.654], [7.108, 0.742, 21.479], [5.354, 3.505, 23.251], [8.856, 3.502, 23.259], [1.854, 10.131, 21.768], [1.852, 8.758, 23.24], [0.104, 8.718, 21.287], [7.106, 7.464, 22.876], [0.104, 0.745, 21.481], [8.855, 4.874, 21.784], [7.114, 3.465, 21.298], [5.351, 8.759, 23.246], [3.761, 9.821, 17.506], [3.606, 8.719, 21.288], [0.237, 4.565, 17.784], [3.32, 4.277, 15.422], [9.314, 9.129, 16.166], [1.651, 2.925, 15.337], [5.421, 0.654, 18.208], [4.652, 5.863, 15.499], [7.11, 8.714, 21.29], [3.604, 5.991, 21.491], [5.007, 3.189, 15.217], [3.608, 0.745, 21.484], [5.355, 4.879, 21.781], [1.857, 3.504, 23.251], [3.716, 1.818, 17.839], [8.378, 4.792, 19.58], [8.908, 2.249, 18.701], [0.103, 7.466, 22.873], [5.313, 7.318, 19.74], [2.158, 0.56, 18.169], [8.854, 1.058, 23.297], [9.577, 10.144, 19.185], [7.107, 5.991, 21.49], [1.852, 4.878, 21.78], [3.607, 3.467, 21.294], [6.311, 2.741, 17.298], [0.965, 1.67, 15.8], [0.165, 8.469, 16.361], [4.934, 7.017, 16.46], [0.239, 0.59, 12.408], [0.615, 1.778, 17.38], [1.917, 5.887, 15.741], [6.14, 2.32, 15.791], [2.101, 0.56, 15.874], [0.844, 9.457, 17.394], [7.41, 2.181, 15.083], [4.91, 8.338, 15.644], [3.852, 1.124, 13.892], [5.084, 9.917, 19.67]]}, "run_times": ["melt and quench of 2 cells with the learned potential PET-MAD, 64 runs (158 atoms): 2,179 to 6,415 s each on 4 vCPUs (AMD EPYC, Intel Xeon).", "r²SCAN relaxation, 128 runs (158 atoms): 103 to 735 s each on 16 vCPUs (AMD EPYC, Intel Xeon).", "HSE06 single point, 4 runs (158 atoms): 361 to 470 s each on 16 vCPUs (AMD EPYC)."]}